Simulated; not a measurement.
{"formula": "Sr2CrSnO6", "space_group": "C2/m", "property": "refractive index and optical absorption", "method": {"name": "r²SCAN+U by independent particles, moved to HSE06's gap, without excitons, local fields, phonons or spin–orbit coupling", "program": "dft", "known_error": "We have no test on magnets, and in our tests on 54 other crystals with direct gaps over 1.2 eV, it missed the refractive index measured below the gap by 3% on average."}, "notes": ["HSE06 can hold up moments and open a false gap in a compound that is really a metal, as many with one d electron or a mixed valence are.", "The onsets share the error of HSE06's gap. In our tests on 44 magnetic insulators of 3d metals, HSE06 missed the measured gap, mostly an edge of absorption, by 0.7 eV on average, and was usually too wide.", "Coordinates of k are in the reciprocal axes of the conventional cell.", "The remaining notes are on the crystal's structure and ground state.", "r²SCAN+U can choose the wrong magnetic order, or give one to a crystal that really has none.", "With a U, an order of the d orbitals can distort a crystal far more than it really does."], "caution": "Some of these results are doubtful; see the notes after them.", "structure": {"cell": {"a": 9.666, "b": 5.528, "c": 5.58, "beta": 124.83}, "sites": [["Sr", "4i", 0.2509, 0, 0.7535], ["Cr", "2a", 0, 0, 0], ["Sn", "2d", 0, 0.5, 0.5], ["O", "4i", 0.2466, 0, 0.298], ["O", "8j", 0.0268, 0.241, 0.7879]], "relaxed_in": "r²SCAN+U (U = 1 eV on Cr)", "starting_structure": "a calculated one from the Alexandria database"}, "values": {"refractive_index_at_long_wavelengths": 2.12, "electronic_permittivity": 4.49, "refractive_index_at_589_nm": 2.23, "refractive_index_at_589_nm_by_polarisation": {"nearly perpendicular to the bc plane": 2.07, "along b": 2.29, "at 6° from c": 2.32}, "birefringence_at_long_wavelengths": 0.166, "birefringence_at_589_nm": 0.245, "abbe_number": null, "onset_of_direct_absorption_at_1_per_μm_eV": 2.38, "onset_above_band_gap_eV": 0.32, "onset_of_direct_absorption_at_10_per_μm_eV": 3.3, "direct_absorption_at_589_nm_per_μm": 0.027, "efficiency_of_an_ideal_solar_cell_0.5_μm_thick_by_direct_absorption_percent": 12.1}, "ground_state": {"method": "r²SCAN+U", "program": "dft", "energy_above_hull_meV_per_atom": 51, "magnetic_order": "ferromagnetic"}, "notes_on_the_results": {"notes": ["Every transition is moved up by 1.68 eV, which makes the least direct gap 2.06 eV, as in HSE06. That is also its band gap.", "The transition across r²SCAN+U's least direct gap, at the zone-boundary point k = (1, 0, 0), is forbidden or nearly so: its Kane energy 2|p|²/m is under 0.01 eV. No transition at that point up to 3.0 eV higher has a mean Kane energy of 1 eV.", "Direct absorption that is under 1 per μm, but can still matter in a thick piece, begins at the least direct gap of 2.06 eV.", "Some polarisation reaches 1 per μm at 2.34 eV, and at 2.72 eV all of them do, a spread of 0.37 eV. The first polarisation lies at 7° from c and the last along b, 90° apart.", "Up to 9 eV, the mean ε₂, smoothed, has peaks of 1.9 at 3.6 eV and 4.6 at 6.1 eV.", "Light of 589 nm lies above the direct gap, so the index there is the real part of a complex one, which we haven't tested and which can change fast with the wavelength. The mean index rises by 0.0953 from 656 to 486 nm, for an Abbe number of 12.9, which doesn't count, since the crystal absorbs at or near those wavelengths.", "Sunlight (AM1.5G) offers 13.3 mA/cm² above the band gap of 2.06 eV, of which a film 500 nm thick on a mirror, with no reflection at its front, absorbs 7.5. With only the radiative loss of a perfect absorber with that gap, a film's efficiency would be 12.1%. That is as uncertain as the absorption near the edge.", "The shift exceeds the gap that it corrects, so the strength of the absorption near the edge is uncertain. Where that absorption is strong, the index is uncertain too, even at long wavelengths. In a magnet one shift for all transitions is crude, and those within an ion's own shell, which colour many such crystals, are missing.", "The remaining notes are on the crystal's structure and ground state.", "The crystal's relaxation began in space group Fm-3m with 10 atoms in the primitive cell, and didn't keep that symmetry.", "In our tests on oxides of tetravalent or pentavalent Cr, so narrow a gap in r²SCAN with a U was typically a quarter of HSE06's. So it may be several times too narrow, though the only one that we could set against measurement was too wide."]}, "run_times": {"this_property": ["HSE06 single point with band energies (10 atoms, 60 k-points, bands at 4 k-points, spin-polarised): 47 s on 16 vCPUs (AMD EPYC).", "r²SCAN+U single point with independent-particle optics, 2 runs (10 atoms, 300 k-points, spin-polarised): 71 s (1 k-point for the optics, 28 empty bands) and 2.3 min (44 empty bands) on 16 vCPUs (AMD EPYC).", "Together these used 68 vCPU-minutes."]}}